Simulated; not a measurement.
{"property": "how strain changes a hop's barrier", "host": "zircon-type HfSiO4", "formula": "HfSiO4", "defect": "an interstitial Ta", "symbol": "Ta_i", "method": "Plane-wave PAW DFT, in a supercell of 180 sites with one k-point away from Γ, Gaussian smearing of 0.01 eV and no symmetry, at 0 K and without vibrations, dispersion or spin–orbit coupling. The starts are the lowest form and the highest saddle of the lowest path for long-range travel that a search with elastic bands had found in r²SCAN, without strain and with an older build. r²SCAN relaxed the atoms to 0.005 eV/Å without strain, and to 0.01 at each strain of the series. The saddle, to twice those forces, came from a minimum-mode search that tested its curvature and order once but not its ends, and was mostly followed by relaxations across that mode and our own Newton steps along it. HSE06 and PBEsol each moved the atoms again, without strain. Each method has its own lattice and elastic constants, and its cutoff's middle is 570 eV in r²SCAN, 510 eV in HSE06 and 510 eV in PBEsol. Each relaxed cell was searched for lower electronic states, with an open shell's net spin held. A strained one starts from the unstrained structure and magnetic order, so another form may come lower under strain. Dipoles come from the stress less the perfect supercell's, averaged over the defect's own symmetry. Charged formation energies have Kumagai and Oba's correction, with r²SCAN's static permittivity and its slope in the strain. Their dipoles take the band edge's own slope, in place of the program's estimated offset. A barrier is a plain difference of energies.", "known_error": "This kind missed its check against measurements. The main methods missed five measured migration volumes, all small, by 93% of their mean size on average. Only one was in a host with a gap, germanium, where r²SCAN has the right sign but over twice the size. No saddle's anisotropy was checked. A migration volume can depend on the supercell's size, mostly in oxides and Ge. In r²SCAN a larger supercell changed 13 of 77 migration volumes by over 10% and 0.5 Å³, with a median of 19% among those. Ten of them were among the 32 in oxides, and two among the five in Ge.", "definitions": "Strain and stress are positive in tension. The conventional cell's a lies along x and its b in the plane of x and y, and tensors are listed as xx, yy, zz, yz, xz and xy. The elastic dipole is minus the formation energy's slope in the strain, with the atoms' chemical potentials fixed. The relaxation volume is that energy's slope in the pressure, where 1 Å³ is 6.24 meV/GPa. It's the crystal's change of volume at a fixed number of sites. An atom's listed neighbours are only its nearest, and may leave out bonds that are over about a tenth longer. A charged defect's values depend on where its electrons go, and have the Fermi level tied to the valence band's top unless they name the conduction band. Where a strain splits either edge, dipoles and slopes take its mean. The barrier is the saddle's energy over the lowest form's, which needn't lie beside it, and leaves out the defect's formation. The migration dipole is the saddle's less the mean over the lowest form's orientations, and a positive migration volume means that pressure raises the barrier. Under biaxial strain the crystal is a film on the named plane with a free face, and under uniaxial stress a bar along the named direction with free sides, both by linear elasticity. Slopes are for the printed orientation under each equivalent plane or direction. The series takes at each sign the one that lowers the energy most, as if the defect could turn, and does so for the form and the saddle separately, so it gives the easiest copy of this hop, which needn't be enough for long-range travel. The barrier's slopes hold only while a strain splits the lowest form's orientations by less than kT.", "notes": ["Another form lay within 0.15 eV of the lowest, and could fall below it under strain.", "This charge needn't be the stable one at a given Fermi level.", "Without strain, one such path runs only along one line, or any equivalent one, and the search found none as low that spreads further.", "All the methods share a supercell and k-point that needn't have the host's symmetry. Where an unpaired electron has nearly equal orbitals to choose from, that can pick one or turn the dipole."], "host_crystal": {"space_group": "I4_1/amd", "a_b_c_Å": {"r²SCAN": [6.581, 6.581, 5.971], "HSE06": [6.591, 6.591, 5.958], "PBEsol": [6.582, 6.582, 5.965]}, "volume_per_atom_Å3": {"r²SCAN": 10.78, "HSE06": 10.78, "PBEsol": 10.77}, "bulk_modulus_GPa": {"r²SCAN": 235, "HSE06": 231, "PBEsol": 226}, "elastic_constants_in_r²SCAN_GPa": {"C11": 448, "C12": 69, "C13": 156, "C33": 501, "C44": 117, "C66": 53}, "band_gap_eV": {"r²SCAN": 5.99, "HSE06": 7.24, "PBEsol": 5.37}, "gap_under_pressure_meV_per_GPa": {"r²SCAN": 24.8, "HSE06": 24.6, "PBEsol": 22.8}}, "lowest_form": {"charge": 2, "net_spin_μB": 1, "structure_in_r²SCAN": {"point_group_within_0.04_Å": "2", "in_words": "One Ta lies between the sites, with 6 O at 2.09 to 2.15 Å, 2 Si at 2.62 Å and 2 Hf at 2.72 to 2.73 Å. The host's other largest moves are O by 0.45 Å, O by 0.44 Å, O by 0.36 Å and O by 0.35 Å. The largest moments, in μB, are 0.60 on Ta.", "nearest_atoms_Å": ["Ta 0.00 0.00 0.00", "O 0.43 1.39 1.50", "O -0.42 1.38 -1.50", "O -2.08 0.36 0.26", "O 2.08 0.35 -0.27", "O 0.43 -1.74 1.18", "O -0.42 -1.74 -1.19", "Si 1.90 1.65 0.73", "Si -1.89 1.66 -0.74", "Hf -1.81 -1.87 0.81", "Hf 1.81 -1.87 -0.82"]}, "Bader_charges_and_volumes_in_r²SCAN": "Ta +1.79 e and 11.4 Å³; the perfect host's Hf +2.81 e and 9.4 Å³; the perfect host's O -1.53 e and 13.1 Å³; the perfect host's Si +3.32 e and 2.8 Å³", "elastic_dipole_eV": {"r²SCAN": [32.8, 14.5, 16.1, 0.0, 3.1, 0.0], "HSE06": [32.2, 13.9, 16.0, 0.0, 2.9, 0.0], "PBEsol": [30.3, 12.0, 14.7, 0.0, 3.3, 0.0]}, "relaxation_volume_Å3": {"r²SCAN": 15.0, "HSE06": 14.9, "PBEsol": 13.9}, "relaxation_volume_with_the_Fermi_level_at_the_conduction_band_Å3": {"r²SCAN": 22.9, "HSE06": 22.8, "PBEsol": 21.2}}, "saddle": {"charge": 2, "net_spin_μB": 1, "structure_in_r²SCAN": {"point_group_within_0.04_Å": "1", "in_words": "One Ta lies between the sites, with 4 O at 2.04 to 2.10 Å, 2 O at 2.31 to 2.33 Å, 1 Hf at 2.64 Å, 1 Si at 2.66 Å, 2 Hf at 2.90 to 2.92 Å and 2 Si at 2.91 to 2.96 Å. The host's other largest moves are Hf by 0.37 Å, O by 0.34 Å and O by 0.30 Å. The largest moments, in μB, are 0.66 on Ta.", "nearest_atoms_Å": ["Ta 0.00 0.00 0.00", "O -1.91 -0.56 -0.46", "O 0.58 1.90 0.52", "O 1.82 -0.51 -0.91", "O 0.53 -1.78 0.99", "O -0.42 1.48 -1.71", "O -1.45 0.43 1.77", "Hf -1.85 1.88 0.03", "Si 1.89 -1.87 0.04", "Hf 1.80 1.73 -1.48", "Si -1.71 -1.83 -1.50", "Hf -1.71 -1.78 1.55", "Si 1.83 1.71 1.57"]}, "Bader_charges_and_volumes_in_r²SCAN": "Ta +1.78 e and 11.9 Å³", "elastic_dipole_eV": {"r²SCAN": [27.8, 27.4, 9.6, 3.5, 4.5, 1.2], "HSE06": [27.9, 27.8, 9.5, 3.5, 4.6, 1.6], "PBEsol": [25.3, 24.8, 8.7, 3.5, 4.6, 0.8]}, "relaxation_volume_Å3": {"r²SCAN": 16.0, "HSE06": 16.5, "PBEsol": 15.1}, "relaxation_volume_with_the_Fermi_level_at_the_conduction_band_Å3": {"r²SCAN": 24.0, "HSE06": 24.4, "PBEsol": 22.4}}, "hop": {"largest_moves_between_its_ends": "Ta by (0.1, 0.1, 1.5) Å", "barrier_eV": {"r²SCAN": 0.25, "HSE06": 0.29, "PBEsol": 0.27}, "migration_dipole_eV": {"r²SCAN": [4.1, 3.8, -6.5, 3.5, 4.5, 1.2], "HSE06": [4.8, 4.7, -6.5, 3.5, 4.6, 1.6], "PBEsol": [4.1, 3.7, -6.0, 3.5, 4.6, 0.8]}, "migration_volume_Å3": {"r²SCAN": 1.1, "HSE06": 1.6, "PBEsol": 1.2}, "slopes_of_the_barrier": {"meV_per_%_of_biaxial_strain": {"(0 0 1)": {"r²SCAN": -119, "HSE06": -135, "PBEsol": -115}}, "meV_per_%_of_strain_under_uniaxial_stress": {"[1 0 0]": {"r²SCAN": -58, "HSE06": -65, "PBEsol": -57}, "[0 1 0]": {"r²SCAN": -55, "HSE06": -64, "PBEsol": -52}}}, "classical_rates_with_an_assumed_prefactor_of_1e13_per_s": {"at_400_°C": {"log10_of_hops_per_s": {"r²SCAN": 11.1, "HSE06": 10.9, "PBEsol": 11.0}, "factor_at_1_GPa_of_pressure": {"r²SCAN": 0.89, "HSE06": 0.84, "PBEsol": 0.88}, "range_of_the_methods_in_decades": 0.3}}}, "agreement_of_the_methods": "Each of the defect's volumes and slopes has 3 methods. Of the 8 that aren't close to zero, they agree on every sign, and their range is a median 11% of the largest size.", "series_in_r²SCAN": {"hydrostatic_pressure": {"volume_change_%": [-1.5, 0.0, 1.5], "pressure_GPa": [3.67, 0.0, -3.39], "lowest_form": {"mean_distance_from_Ta_to_its_6_nearest_O_Å": [2.117, 2.12, 2.123]}, "saddle": {"mean_distance_from_Ta_to_its_4_nearest_O_Å": [2.071, 2.072, 2.077]}, "barrier_eV": [0.273, 0.253, 0.228]}, "biaxial_strain_on_(0 0 1)": {"strain_%": [-2.0, -1.0, 0.0, 1.0, 2.0], "stress_GPa": [-9.27, -4.41, 0.0, 3.98, 7.53], "volume_change_per_unit_strain": 1.38, "lowest_form": {"mean_distance_from_Ta_to_its_6_nearest_O_Å": [2.109, 2.114, 2.12, 2.126, 2.132]}, "saddle": {"mean_distance_from_Ta_to_its_4_nearest_O_Å": [2.067, 2.069, 2.072, 2.08, 2.093]}, "barrier_eV": [0.463, 0.365, 0.253, 0.128, null], "notes": ["Where the barrier is null for no other reason, the saddle's structure has come level with the lowest form or below it, so the hop has changed."]}, "uniaxial_stress_along_[1 0 0]_unless_another_is_named": {"strain_%": [-1.0, 0.0, 1.0], "stress_GPa": [-4.13, 0.0, 3.83], "volume_change_per_unit_strain": 0.65, "lowest_form": {"direction": ["[0 1 0]", null, "[1 0 0]"], "mean_distance_from_Ta_to_its_6_nearest_O_Å": [2.118, 2.12, 2.123]}, "saddle": {"direction": ["[0 1 0]", null, "[1 0 0]"], "mean_distance_from_Ta_to_its_4_nearest_O_Å": [2.07, 2.072, 2.075]}, "barrier_eV": [0.401, 0.253, 0.279]}}, "run_times": ["r²SCAN relaxation and search for lower states of the perfect supercell, in the DFT code (180 atoms): 201 s on 16 vCPUs (AMD EPYC).", "r²SCAN relaxation and search for lower states, in the DFT code (181 atoms): 413 s on 16 vCPUs (Intel Xeon).", "r²SCAN relaxations and searches for lower states under strain of the perfect supercell, in the DFT code, 4 runs (180 atoms): 239 to 641 s each on 16 vCPUs (AMD EPYC).", "r²SCAN relaxations and searches for lower states under strain, in the DFT code (181 atoms): 5,213 s on 16 vCPUs (AMD EPYC 9755).", "r²SCAN saddle search and search for lower states, in the DFT code (181 atoms): 3,478 s on 16 vCPUs (Intel Xeon).", "r²SCAN saddle searches and searches for lower states under strain, in the DFT code (181 atoms): 5,128 s on 16 vCPUs (AMD EPYC 9755).", "HSE06 relaxation and search for lower states of the perfect supercell, in the DFT code (180 atoms): 38 s on one H200.", "HSE06 relaxation and search for lower states, in the DFT code (181 atoms): 61 s on one H100.", "HSE06 saddle search and search for lower states, in the DFT code (181 atoms): 41 s on one H100.", "PBEsol relaxation and search for lower states of the perfect supercell, in the DFT code (180 atoms): 111 s on 8 vCPUs (AMD EPYC).", "PBEsol relaxation and search for lower states, in the DFT code (181 atoms): 1,430 s on 8 vCPUs (Intel Xeon).", "PBEsol saddle search and search for lower states, in the DFT code (181 atoms): 430 s on 8 vCPUs (AMD EPYC 9755)."]}